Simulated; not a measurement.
{"film": "amorphous In–Ga–Zn oxide (In:Ga:Zn = 1:1:4)", "defect": "one H in an oxygen vacancy", "method": "Plane-wave PAW DFT in VASP 6.6.1, with the potentials In_d, Ga_d_GW, Zn, O and H, at 450 eV, in a periodic amorphous cell of about 72 metal atoms, made self-consistent at the one k-point (¼, ¼, ¼). Each run begins with a rough one in PBEsol, which in a charged cell gives a BRMIX warning, as it starts from neutral atoms. Every run is a single point at a structure that r²SCAN relaxed in our DFT code, in a cell that a learned potential had quenched. A defect's structure is a minimum from a search about one site. It needn't be the lowest there, nor its charge the stable one. The cell has one defect for about 100 O, and a uniform background cancels any charge. Its O are matched to the perfect film's by the least movement, which also names any vacant site, and a distance from the defect is from the nearest of that site and its H. r²SCAN and LAK are meta-GGAs, and HSE06 is a screened hybrid. A shift is a core electron's binding energy, as XPS sees it, less its element's mean in the perfect cell. An initial-state shift has no hole, and is that of the depth of r²SCAN's 1s level, for the metals too. A shift with the hole comes from the cost in total energy of taking an electron from one atom's O 1s, In 3d, Ga 2p or Zn 2p shell and out of the cell, while the valence electrons relax, without spin, and the atoms and the other core electrons are held. That cost less the 1s level's depth is set against its mean over eight O, or two atoms of that metal, drawn at random from the perfect cell, and the difference is added to the initial-state shift. A defect's cell is aligned with the perfect one on the levels of the half of the atoms that lie furthest from the defect. The atoms described are any hydroxyl's O, the nearest metal to any H on metal and, where electrons are trapped, the nearby metal or pair of metals whose spheres gain most s electrons in r²SCAN. Beside an H, those must also match the metals that hold the electrons in our DFT code. If that leaves no O or no metal, the most changed one is added, which is that within 4 Å whose 1s level the defect moves most, up or down. In, Ga and Zn count as bonded to O within 2.65, 2.35 and 2.5 Å, and to H within 2.45, 2.2 and 2.25, and H to O within 1.3.", "film's_making": "The film is modelled by 6 cubic, periodic and stoichiometric cells of 156 atoms, with no surface and no hydrogen of their own. A learned potential cooled each from a melt, at 10 K/ps from 1,900 to 700 K, at no pressure. 2 more of this film's cells were dropped for beginning to crystallise. r²SCAN relaxed the cells to zero pressure, though a cube keeps a shear stress of about 1 GPa, and aged them: it put a vacancy (neutral, and +2) or a proton at each O, or a hydride beside each metal atom, relaxed, undid that and relaxed again, and kept any form that was over 0.04 eV lower with no O–O or metal–metal bond. A wider search can still find lower ones. A sputtered or ALD film isn't made so, and its structure may differ.", "known_errors": "An initial-state shift can have the wrong sign beside a defect: in our first 450 or so defects, r²SCAN's hole added 0.4 to 1.0 eV at a hydroxyl, and took 0.3 to 1.0 eV from a metal with trapped electrons, 0.2 ± 0.1 from a hydride's metal and 0.1 ± 0.2 from an O beside a vacancy. Beside a charged defect that was alone, with no free carriers, the shifts would be roughly 0.2 eV higher for each positive charge and lower for each negative one, which can be 100% of them, and that isn't added. The few drawn atoms leave the zero of the shifts with a hole unsure by about 0.04 eV, or 8% of a shift of 0.5 eV. In five defects' cells, a cutoff of 600 eV or four k-points moved r²SCAN's shifts by at most 0.01 eV, or 2% of their mean size. Between gases, such shifts were within about 5% of those of PySCF with all electrons, though each metal had only two or three gases. No larger cell was tried, and no second code has repeated a film.", "lab_check": "Against hydroxyls' measured O 1s shifts in eight crystalline hydroxides and oxyhydroxides, r²SCAN's were 14% (0.16 eV) off on average, mostly too small, which passes our bar of 25%. LAK's and HSE06's were 12% off. In amorphous InGaZnO₄, ZnGa₂O₄ and ZnAl₂O₄, seven separations of O 1s from a metal's line, less the same in that metal's own oxide, were 92% (0.23 eV) off in r²SCAN, which misses that bar, though the sources themselves scatter by 0.1 to 0.3 eV. The shifts of metal–metal bonds in GaSe and InSe had the right sign and were 33% too small, but are too few for a test. No shift at a vacancy or a hydride was checked.", "series": "XPS shifts: single H atoms in oxygen vacancies in amorphous In–Ga–Zn oxide (In:Ga:Zn = 1:1:4)", "cell": {"name": "cell 5, site 107", "atoms_with_no_defect": "In12 Ga12 Zn48 O84", "side_Å": 12.55, "film's_density_g/cm³": 5.7}, "charge": "−1", "hydrogen_is": "H on metal", "metals_about_the_vacant_site_in_the_perfect_film": "InGaZn2", "atoms_within_4_Å_of_the_defect_or_described_below,_by_their_numbers_in_this_cell,_xyz_in_Å": "the vacant site: -0.01 -0.29 -0.35; H 155: 0.00 0.00 0.00; Ga 15: -0.35 1.54 -0.32; Zn 28: 0.30 -0.60 1.67; In 3: -1.07 -1.89 -1.83; Zn 68: 2.48 -0.95 -0.58; O 116: 1.26 -2.27 -1.48; O 140: 2.17 -1.04 1.39; O 103: -2.17 1.75 -0.39; O 107: 0.41 2.64 0.96; O 85: 0.01 2.07 -2.08; O 146: 2.64 0.92 -1.15; O 111: -0.59 0.50 2.95; O 122: -0.48 -2.46 1.74; O 87: -2.79 -0.46 1.35; O 95: -2.87 -0.70 -1.73; In 9: 0.30 -3.51 0.03; Ga 13: -3.25 0.26 -0.25; O 99: -0.65 -0.81 -3.58; Zn 62: -2.48 -2.31 1.59; Zn 49: -0.38 2.52 2.74; In 1: 2.02 2.79 -1.98", "about_this_form": ["In r²SCAN this form's highest filled level lies over the conduction edge or within 0.3 eV of it, so in a larger cell the band may take its electrons.", "Its H is bonded as at charge +1, and metals nearby trap the two further electrons. Except in Ga-rich films with no In, such forms nearly always lie over their site's form at +1 in HSE06, even with the Fermi level at the conduction edge."], "atoms": [{"line": "O 1s of atom 116", "is": "the most changed O within 4 Å", "neighbours_(and_how_many_O_each_metal_has)": "Zn at 1.88 Å (4 O), Zn at 2.01 Å (4 O), In at 2.17 Å (4 O), In at 2.38 Å (4 O)", "from_the_defect_Å": 2.62, "in_the_perfect_film": "Zn at 1.92 Å (4 O), In at 2.10 Å (4 O), In at 2.14 Å (5 O), Zn at 2.27 Å (5 O)", "moved_from_there_Å": 0.44, "initial-state_shift_in_r²SCAN_eV": 0.02, "of_which_the_change_from_the_perfect_film_eV": -0.78, "shift_with_the_hole_eV": {"r²SCAN": -0.57, "LAK": -0.64, "HSE06": -0.68}}, {"line": "Ga 2p of atom 15", "is": "the nearest metal to an H on metal", "neighbours": "O at 1.83, 1.85 and 1.87 Å; H at 1.61 Å; nearest metal Zn at 2.97 Å", "from_the_defect_Å": 1.61, "in_the_perfect_film": "O at 1.84, 1.84, 1.86 and 1.87 Å; nearest metal Zn at 2.97 Å", "moved_from_there_Å": 0.16, "initial-state_shift_in_r²SCAN_eV": 0.48, "of_which_the_change_from_the_perfect_film_eV": 0.38, "shift_with_the_hole_eV": {"r²SCAN": 0.2, "LAK": 0.21, "HSE06": 0.2}}, {"line": "In 3d of atom 3", "is": "a metal with a share of the trapped electrons", "neighbours": "O at 2.10, 2.17, 2.25 and 2.38 Å; nearest metal In at 2.81 Å", "from_the_defect_Å": 2.42, "in_the_perfect_film": "O at 2.05, 2.09, 2.14, 2.18 and 2.26 Å; nearest metal Zn at 3.07 Å", "moved_from_there_Å": 0.32, "s_electrons_gained_in_r²SCAN": 0.19, "initial-state_shift_in_r²SCAN_eV": 0.04, "of_which_the_change_from_the_perfect_film_eV": -0.24, "shift_with_the_hole_eV": {"r²SCAN": -0.79, "LAK": -0.83, "HSE06": -0.94}}], "other_atoms_within_4_Å": {"columns": "the atom (and its neighbours), its distance from the defect in Å, its initial-state shift in r²SCAN, and the change in that from the perfect film, in eV", "rows": ["Zn 28 (3 O and 1 H, was 4 O) 1.80 0.68 0.65", "Zn 68 (4 O, was 5 O) 2.59 0.04 -0.12", "O 140 (Zn4) 2.78 0.05 0.10", "O 103 (Ga2Zn) 2.82 -0.19 -0.01", "O 107 (GaZn2) 2.84 0.00 -0.06", "O 85 (InGaZn2) 2.93 0.38 0.08", "O 146 (InZn2) 3.03 -0.12 0.01", "O 111 (In2Zn2) 3.05 0.01 0.02", "O 122 (In2Zn2) 3.05 0.27 -0.24", "O 87 (InGaZn) 3.13 -0.27 -0.02", "O 95 (InGaZn2, was InGaZn) 3.20 -0.26 -0.13", "In 9 (4 O) 3.25 0.17 -0.36", "Ga 13 (4 O) 3.27 -0.29 0.04", "O 99 (In2Zn2) 3.33 -0.14 -0.17", "Zn 62 (4 O) 3.73 0.01 -0.01", "Zn 49 (4 O) 3.74 0.20 -0.02", "In 1 (5 O) 3.97 0.06 0.02"]}, "initial-state_shifts_in_r²SCAN_of_the_cell's_83_O": {"mean_change_from_the_perfect_film_of_the_11_within_4_Å_eV": -0.11, "greatest_eV": {"here": 0.85, "at_the_same_sites_in_the_perfect_film": 0.85}, "number_over_+0.8_eV": {"here": 1, "at_the_same_sites_in_the_perfect_film": 1}}, "rough_addition_to_the_shifts_beside_the_defect_if_it_were_alone,_with_no_background_or_free_carriers,_as_a_point_charge_in_the_film's_calculated_static_permittivity_eV": -0.22, "mean_seconds_for_one_hole_on_16_vCPUs,_with_the_last_two_starting_from_r²SCAN's_orbitals": {"the start in PBEsol": 216, "r²SCAN": 355, "LAK": 422, "HSE06": 2572}, "run_times": ["r²SCAN ground state, with core levels and field gradients, in VASP, 2 runs (156 atoms): 541 to 602 s each on 16 vCPUs (AMD EPYC).", "single points with a core hole in r²SCAN, then LAK, then HSE06, in VASP, 3 runs (156 atoms): 3,090 to 4,183 s each on 16 vCPUs (AMD EPYC, Intel Xeon).", "LAK ground state, with core levels and field gradients, in VASP (156 atoms): 1,650 s on 16 vCPUs (Intel Xeon).", "HSE06 ground state, with core levels and field gradients, in VASP (156 atoms): 2,456 s on 16 vCPUs (Intel Xeon)."]}